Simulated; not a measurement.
{"material": "VSn₂ on SiGe(001)", "family": "metallic compounds on silicon and germanium", "design": {"semiconductor": "SiGe", "face": "(001)", "contact": "VSn2"}, "name": "VSn₂ on SiGe(001)", "semiconductor": "SiGe", "semiconductor_face": "(001)", "contact": "VSn2", "contact_structure": "relaxed from COD 1528218", "contact_space_group": "Fddd", "spin": "none, so any magnetic order is left out", "terminating_element": null, "segregated_element": null, "method": "Periodic cells of alternating semiconductor and contact, each with two interfaces and its own orientation of the contact, which takes the strain. The learned potential PET-MAD chose each cell's endings and arrangement. Our DFT code then relaxed all but the semiconductor's middle in r²SCAN (PAW, 480 eV). A barrier joins r²SCAN's Fermi level to the bulk's HSE06 band edges through the electrostatic potential in that middle, with spin–orbit coupling in the valence edge. It and the interface energy are means of the cell's two interfaces. The interface energy is against the bulk semiconductor and the strained contact, whose strain energy is the learned potential's, at the chemical potentials given, which are in the middle of any range that is left free, and against the pure element for any added atoms. That with no reservoir has each cell at the potentials that favour it least, of those that the two crystals allow. A relaxation has settled once its forces are under 0.12 eV/Å and the next step promises under 0.03 eV, or once they are under 0.35 eV/Å and two steps have gained under 0.03 eV.", "check_against_measurements": {"summary": "This method failed its comparison with measurements on such contacts. Against published barriers of 12 compound contacts on Si and Ge, half of them sputtered nitrides and most with one reading, it was 0.30 eV off (root mean square). The difference between two contacts was 0.36 eV off, which is worse than the 0.26 eV of predicting none, and had the right sign in only 7 of 18 pairs that differ by 0.2 eV or more. Three of the nitrides, including the worst miss, had an amorphous layer at the interface, which the calculation lacks, but it fails without them too. SiGe and interface energies are unchecked. So these values are this method's, and aren't known to be a real contact's.", "properties": {}}, "notes": ["every interface is clean and at 0 K; the search lets the outer 3 to 4 Å of each crystal mix, which for a reactive metal can take up most or all of the contact, as that may be only 11 Å thick", "the search is short and can miss the lowest arrangement, and the barriers have no image lowering or band bending", "the k-mesh is shifted to leave out the zone's centre, so states at a band's very edge aren't sampled; a negative barrier means that the Fermi level lies in the band, and its size is rough", "VASP supplied the band edges' small steps from the k-mesh to the true extrema, and the spin–orbit shift", "SiGe is an ordered crystal, which stands for the alloy with equal parts"], "electron_barrier_eV": 0.83, "hole_barrier_eV": 0.2, "hse06_band_gap_eV": 1.03, "interface_energy_J_per_m2": 0.83, "interface_energy_with_no_reservoir_J_per_m2": 0.89, "values_are": "means over the cells", "cells_without_a_result": 0, "barrier_standard_error_eV": 0.08, "barrier_standard_error_is": "from the 0.14 eV by which such a contact's cells usually scatter", "chemical_potentials_against_the_elements_eV": {"Si": 0.01, "Ge": 0.01, "V": -0.16, "Sn": -0.07}, "cells": [{"contact_face": "(001)", "contact_strains_percent": [1.7, -2.9], "area_angstrom2": 76.9, "formula": "Ge45Si42Sn57V24", "electron_barrier_eV": 0.87, "hole_barrier_eV": 0.16, "interface_energy_J_per_m2": 0.82, "k_mesh": [6, 2, 1], "largest_force_eV_per_angstrom": 0.106, "relaxation_settled": true, "thickest_mixed_layer_angstrom": 0.0, "contact_atoms": 81, "contact_atoms_over_3.6_angstrom_from_the_semiconductors": 68, "structure_from_the_learned_potential": {"lattice_angstrom": [[3.921, 3.921, 0.0], [-11.762, 7.841, 0.0], [1.899, -0.446, 46.987]], "species": ["Sn", "Sn", "Sn", "Sn", "Sn", "Sn", "Sn", "Sn", "Sn", "Sn", "Sn", "Sn", "Si", "Si", "Ge", "Ge", "Ge", "Ge", "Ge", "Si", "Si", "Si", "Si", "Si", "Ge", "Ge", "Ge", "Ge", "Ge", "Si", "Si", "Si", "Si", "Si", "Ge", "Ge", "Ge", "Ge", "Ge", "Si", "Si", "Si", "Si", "Si", "Ge", "Ge", "Ge", "Ge", "Ge", "Si", "Si", "Si", "Si", "Si", "Ge", "Ge", "Ge", "Ge", "Ge", "Si", "Si", "Si", "Si", "Si", "Ge", "Ge", "Ge", "Ge", "Ge", "Si", "Si", "Si", "Si", "Si", "Ge", "Ge", "Ge", "Ge", "Ge", "Si", "Si", "Si", "Si", "Si", "Ge", "Ge", "Ge", "Ge", "Ge", "Si", "Si", "Si", "Si", "Si", "Ge", "Ge", "Ge", "Ge", "Ge", "Sn", "Sn", "Sn", "Sn", "Sn", "Sn", "Sn", "Sn", "Sn", "V", "V", "V", "V", "V", "V", "Sn", "Sn", "Sn", "Sn", "Sn", "Sn", "Sn", "Sn", "Sn", "Sn", "Sn", "Sn", "V", "V", "V", "V", "V", "V", "Sn", "Sn", "Sn", "Sn", "Sn", "Sn", "Sn", "Sn", "Sn", "Sn", "Sn", "Sn", "V", "V", "V", "V", "V", "V", "Sn", "Sn", "Sn", "Sn", "Sn", "Sn", "Sn", "Sn", "Sn", "Sn", "Sn", "Sn", "V", "V", "V", "V", "V", "V"], "cartesian_positions_angstrom": [[0.226, 3.578, -16.028], [-6.281, 10.111, -15.864], [-4.986, 4.85, -15.957], [-9.625, 9.545, -14.236], [-2.828, 2.751, -14.208], [-4.054, 7.764, -14.166], [-7.048, 6.923, -14.235], [-1.887, 5.64, -14.29], [3.196, 4.479, -14.072], [0.058, 3.89, -12.42], [-4.527, 3.957, -12.008], [-8.585, 7.86, -11.955], [-11.292, 7.846, -11.762], [-3.304, 7.899, -11.694], [0.012, 1.986, -10.491], [-0.01, 5.79, -10.476], [-3.877, 5.963, -10.411], [-7.865, 9.876, -10.398], [-7.839, 5.85, -10.361], [-1.965, 1.958, -9.102], [-5.851, 5.961, -9.02], [-1.925, 5.814, -9.034], [1.928, 2.033, -9.031], [-5.901, 9.739, -9.008], [-1.937, 7.839, -7.682], [-9.808, 7.853, -7.675], [-1.964, 3.882, -7.638], [1.956, 3.964, -7.63], [-5.89, 7.846, -7.559], [0.004, 0.005, -6.254], [-3.887, 7.845, -6.247], [-7.875, 7.841, -6.233], [-0.006, 3.921, -6.243], [-3.923, 3.916, -6.251], [0.0, 1.96, -4.852], [-7.841, 5.881, -4.852], [-7.841, 9.802, -4.852], [0.0, 5.881, -4.852], [-3.921, 5.881, -4.852], [-5.881, 9.802, -3.465], [-1.96, 5.881, -3.465], [-5.881, 5.881, -3.465], [1.96, 1.96, -3.465], [-1.96, 1.96, -3.465], [-9.802, 7.841, -2.079], [-5.881, 3.921, -2.079], [-5.881, 7.841, -2.079], [1.96, 3.921, -2.079], [-1.96, 3.921, -2.079], [-3.921, 7.841, -0.693], [0.0, 3.921, -0.693], [-3.921, 3.921, -0.693], [-7.841, 7.841, -0.693], [0.0, 0.0, -0.693], [-7.841, 5.881, 0.693], [0.0, 5.881, 0.693], [-3.921, 5.881, 0.693], [-7.841, 9.802, 0.693], [0.0, 1.96, 0.693], [-1.96, 5.881, 2.079], [1.96, 1.96, 2.079], [-1.96, 1.96, 2.079], [-5.881, 5.881, 2.079], [-5.881, 9.802, 2.079], [-5.881, 3.921, 3.465], [1.96, 3.921, 3.465], [-1.96, 3.921, 3.465], [-5.881, 7.841, 3.465], [-9.802, 7.841, 3.465], [0.0, 3.921, 4.852], [-7.841, 7.841, 4.852], [0.0, 0.0, 4.852], [-3.921, 3.921, 4.852], [-3.921, 7.841, 4.852], [0.009, 5.886, 6.26], [-7.823, 9.797, 6.228], [-0.038, 1.959, 6.239], [-3.897, 5.887, 6.235], [-7.853, 5.872, 6.259], [-9.81, 9.768, 7.555], [-5.857, 5.834, 7.606], [-1.949, 5.958, 7.653], [-5.898, 9.794, 7.676], [-1.971, 1.951, 7.697], [-5.887, 7.756, 8.983], [-1.984, 4.008, 9.008], [1.971, 3.798, 9.002], [-9.818, 7.896, 9.032], [-5.851, 3.972, 9.138], [-0.012, 3.887, 10.364], [-7.841, 7.732, 10.396], [-3.977, 7.944, 10.434], [-7.855, 11.685, 10.472], [-3.841, 4.025, 10.566], [-7.041, 9.676, 11.593], [-0.721, 1.928, 11.628], [0.657, 5.838, 11.623], [-3.748, 6.1, 11.92], [-8.375, 5.89, 11.92], [-5.526, 6.303, 13.935], [-2.308, 7.294, 14.012], [-7.601, 8.966, 14.084], [0.04, 5.294, 14.145], [-10.469, 7.96, 14.171], [-0.697, 2.475, 14.223], [-8.37, 5.694, 15.603], [2.172, 3.139, 15.813], [-3.117, 4.403, 15.818], [-6.395, 7.656, 16.215], [-3.78, 6.985, 16.365], [-2.36, 1.832, 16.425], [-1.169, 6.368, 16.378], [-8.931, 8.348, 16.448], [0.198, 1.194, 16.46], [-5.775, 5.053, 17.199], [-6.965, 10.302, 17.259], [-0.449, 3.808, 17.321], [-4.864, 8.093, 18.684], [-3.541, 2.879, 18.747], [-10.038, 9.429, 18.783], [-7.842, 7.224, 18.736], [-2.652, 5.941, 18.773], [2.618, 4.651, 18.812], [-7.025, 10.318, 20.324], [-5.724, 5.093, 20.285], [-0.485, 3.794, 20.332], [-8.374, 5.656, 21.024], [-3.15, 4.365, 21.044], [2.103, 3.063, 21.066], [-6.291, 7.738, 21.108], [-1.076, 6.444, 21.13], [0.246, 1.209, 21.152], [-8.932, 8.31, 21.864], [-3.721, 7.014, 21.855], [-2.41, 1.793, 21.872], [-6.818, 6.179, 23.395], [-1.599, 4.881, 23.398], [-8.108, 11.405, 23.409], [-5.887, 9.212, 23.437], [-4.6, 4.003, 23.436], [0.646, 2.693, 23.444], [-3.74, 7.033, 24.975], [-2.431, 1.803, 24.966], [-8.949, 8.328, 24.972], [-5.737, 5.094, 25.732], [-0.509, 3.786, 25.703], [-7.028, 10.309, 25.724], [-8.274, 5.722, 25.809], [-3.072, 4.428, 25.791], [2.189, 3.105, 25.792], [-6.34, 7.701, 26.571], [-1.127, 6.399, 26.539], [0.198, 1.167, 26.522], [-4.221, 5.545, 28.118], [1.034, 4.212, 28.053], [-9.403, 6.825, 28.085], [-3.276, 8.543, 28.117], [-1.995, 3.331, 28.055], [-8.479, 9.84, 28.115], [-6.349, 7.706, 29.703], [-1.104, 6.346, 29.585], [0.184, 1.16, 29.555], [-3.679, 7.083, 30.491], [-2.385, 1.828, 30.37], [-9.042, 8.289, 30.455], [-5.749, 4.997, 30.546], [-0.509, 3.707, 30.404], [-6.933, 10.405, 30.495]]}, "structure_relaxed_in_r2scan": {"lattice_angstrom": [[3.921, 3.921, 0.0], [-11.762, 7.841, 0.0], [1.905, -0.543, 46.979]], "species": ["Sn", "Sn", "Sn", "Sn", "Sn", "Sn", "Sn", "Sn", "Sn", "Sn", "Sn", "Sn", "Si", "Si", "Ge", "Ge", "Ge", "Ge", "Ge", "Si", "Si", "Si", "Si", "Si", "Ge", "Ge", "Ge", "Ge", "Ge", "Si", "Si", "Si", "Si", "Si", "Ge", "Ge", "Ge", "Ge", "Ge", "Si", "Si", "Si", "Si", "Si", "Ge", "Ge", "Ge", "Ge", "Ge", "Si", "Si", "Si", "Si", "Si", "Ge", "Ge", "Ge", "Ge", "Ge", "Si", "Si", "Si", "Si", "Si", "Ge", "Ge", "Ge", "Ge", "Ge", "Si", "Si", "Si", "Si", "Si", "Ge", "Ge", "Ge", "Ge", "Ge", "Si", "Si", "Si", "Si", "Si", "Ge", "Ge", "Ge", "Ge", "Ge", "Si", "Si", "Si", "Si", "Si", "Ge", "Ge", "Ge", "Ge", "Ge", "Sn", "Sn", "Sn", "Sn", "Sn", "Sn", "Sn", "Sn", "Sn", "V", "V", "V", "V", "V", "V", "Sn", "Sn", "Sn", "Sn", "Sn", "Sn", "Sn", "Sn", "Sn", "Sn", "Sn", "Sn", "V", "V", "V", "V", "V", "V", "Sn", "Sn", "Sn", "Sn", "Sn", "Sn", "Sn", "Sn", "Sn", "Sn", "Sn", "Sn", "V", "V", "V", "V", "V", "V", "Sn", "Sn", "Sn", "Sn", "Sn", "Sn", "Sn", "Sn", "Sn", "Sn", "Sn", "Sn", "V", "V", "V", "V", "V", "V"], "cartesian_positions_angstrom": [[0.205, 3.616, -15.939], [-6.309, 10.154, -15.835], [-4.994, 4.863, -15.904], [-9.638, 9.636, -14.158], [-2.85, 2.789, -14.208], [-4.068, 7.814, -14.16], [-7.137, 7.049, -14.224], [-1.942, 5.678, -14.255], [3.226, 4.543, -14.089], [-0.004, 3.873, -12.333], [-4.5, 3.95, -11.961], [-8.632, 7.835, -11.889], [-11.333, 7.829, -11.731], [-3.289, 7.923, -11.69], [0.005, 1.954, -10.439], [0.008, 5.802, -10.432], [-3.862, 5.986, -10.414], [-7.872, 9.855, -10.382], [-7.843, 5.832, -10.328], [-1.961, 1.947, -9.05], [-5.841, 5.964, -9.012], [-1.924, 5.809, -9.017], [1.932, 2.025, -9.005], [-5.904, 9.734, -8.987], [-1.931, 7.839, -7.684], [-9.809, 7.847, -7.666], [-1.962, 3.885, -7.616], [1.952, 3.949, -7.602], [-5.887, 7.838, -7.546], [0.007, 0.003, -6.244], [-3.884, 7.846, -6.243], [-7.871, 7.838, -6.227], [-0.007, 3.922, -6.229], [-3.925, 3.915, -6.242], [0.0, 1.96, -4.852], [-7.841, 5.881, -4.852], [-7.841, 9.802, -4.852], [0.0, 5.881, -4.852], [-3.921, 5.881, -4.852], [-5.881, 9.802, -3.465], [-1.96, 5.881, -3.465], [-5.881, 5.881, -3.465], [1.96, 1.96, -3.465], [-1.96, 1.96, -3.465], [-9.802, 7.841, -2.079], [-5.881, 3.921, -2.079], [-5.881, 7.841, -2.079], [1.96, 3.921, -2.079], [-1.96, 3.921, -2.079], [-3.921, 7.841, -0.693], [0.0, 3.921, -0.693], [-3.921, 3.921, -0.693], [-7.841, 7.841, -0.693], [0.0, 0.0, -0.693], [-7.841, 5.881, 0.693], [0.0, 5.881, 0.693], [-3.921, 5.881, 0.693], [-7.841, 9.802, 0.693], [0.0, 1.96, 0.693], [-1.96, 5.881, 2.079], [1.96, 1.96, 2.079], [-1.96, 1.96, 2.079], [-5.881, 5.881, 2.079], [-5.881, 9.802, 2.079], [-5.881, 3.921, 3.465], [1.96, 3.921, 3.465], [-1.96, 3.921, 3.465], [-5.881, 7.841, 3.465], [-9.802, 7.841, 3.465], [0.0, 3.921, 4.852], [-7.841, 7.841, 4.852], [0.0, 0.0, 4.852], [-3.921, 3.921, 4.852], [-3.921, 7.841, 4.852], [0.009, 5.887, 6.256], [-7.822, 9.798, 6.223], [-0.043, 1.96, 6.232], [-3.894, 5.889, 6.226], [-7.85, 5.876, 6.253], [-9.814, 9.774, 7.536], [-5.846, 5.858, 7.59], [-1.951, 5.963, 7.642], [-5.896, 9.799, 7.661], [-1.973, 1.955, 7.685], [-5.875, 7.776, 8.978], [-1.981, 4.008, 8.994], [1.964, 3.804, 8.985], [-9.817, 7.899, 9.004], [-5.858, 3.993, 9.107], [-0.016, 3.888, 10.344], [-7.844, 7.751, 10.361], [-3.96, 7.982, 10.426], [-7.86, 11.7, 10.424], [-3.853, 4.027, 10.524], [-7.066, 9.699, 11.564], [-0.729, 1.923, 11.588], [0.647, 5.851, 11.583], [-3.772, 6.112, 11.876], [-8.409, 5.938, 11.892], [-5.555, 6.198, 13.879], [-2.287, 7.222, 13.975], [-7.587, 8.815, 14.04], [0.016, 5.215, 14.093], [-10.484, 7.921, 14.12], [-0.746, 2.428, 14.188], [-8.385, 5.627, 15.466], [2.173, 3.096, 15.755], [-3.14, 4.344, 15.761], [-6.368, 7.578, 16.199], [-3.826, 6.916, 16.361], [-2.412, 1.784, 16.395], [-1.16, 6.29, 16.386], [-8.981, 8.306, 16.418], [0.243, 1.14, 16.45], [-5.805, 4.973, 17.159], [-6.963, 10.24, 17.215], [-0.457, 3.741, 17.27], [-4.883, 8.038, 18.678], [-3.567, 2.828, 18.747], [-10.07, 9.388, 18.777], [-7.852, 7.176, 18.682], [-2.647, 5.856, 18.731], [2.599, 4.611, 18.775], [-7.02, 10.242, 20.255], [-5.713, 5.015, 20.254], [-0.478, 3.714, 20.317], [-8.328, 5.656, 21.01], [-3.104, 4.363, 21.038], [2.141, 3.055, 21.056], [-6.358, 7.626, 21.09], [-1.142, 6.332, 21.128], [0.171, 1.086, 21.146], [-8.968, 8.271, 21.81], [-3.755, 6.978, 21.806], [-2.446, 1.753, 21.856], [-6.832, 6.104, 23.404], [-1.609, 4.817, 23.417], [-8.123, 11.315, 23.414], [-5.892, 9.141, 23.402], [-4.607, 3.942, 23.412], [0.629, 2.613, 23.416], [-3.758, 6.981, 25.001], [-2.456, 1.752, 24.968], [-8.958, 8.273, 24.991], [-5.714, 5.02, 25.73], [-0.485, 3.711, 25.698], [-6.996, 10.229, 25.714], [-8.326, 5.664, 25.799], [-3.118, 4.371, 25.781], [2.132, 3.051, 25.774], [-6.359, 7.625, 26.597], [-1.152, 6.328, 26.564], [0.174, 1.09, 26.516], [-4.25, 5.486, 28.13], [1.02, 4.134, 28.046], [-9.414, 6.776, 28.106], [-3.285, 8.472, 28.143], [-2.01, 3.279, 28.06], [-8.484, 9.796, 28.093], [-6.372, 7.65, 29.701], [-1.147, 6.306, 29.607], [0.167, 1.102, 29.601], [-3.749, 6.976, 30.52], [-2.446, 1.717, 30.345], [-9.011, 8.29, 30.441], [-5.722, 4.991, 30.566], [-0.482, 3.688, 30.377], [-6.986, 10.321, 30.48]]}}, {"contact_face": "(001)", "contact_strains_percent": [0.7, -1.9], "area_angstrom2": 76.9, "formula": "Ge45Si40Sn42V18", "electron_barrier_eV": 0.81, "hole_barrier_eV": 0.22, "interface_energy_J_per_m2": 0.85, "k_mesh": [6, 2, 1], "largest_force_eV_per_angstrom": 0.066, "relaxation_settled": true, "thickest_mixed_layer_angstrom": 0.0, "contact_atoms": 60, "contact_atoms_over_3.6_angstrom_from_the_semiconductors": 48, "structure_from_the_learned_potential": {"lattice_angstrom": [[3.921, 3.921, 0.0], [-11.762, 7.841, 0.0], [6.412, -3.249, 40.648]], "species": ["Sn", "Sn", "Sn", "V", "V", "V", "V", "V", "V", "Sn", "Sn", "Sn", "Sn", "Sn", "Sn", "Sn", "Sn", "Sn", "Ge", "Ge", "Ge", "Ge", "Ge", "Si", "Si", "Si", "Si", "Si", "Ge", "Ge", "Ge", "Ge", "Ge", "Si", "Si", "Si", "Si", "Si", "Ge", "Ge", "Ge", "Ge", "Ge", "Si", "Si", "Si", "Si", "Si", "Ge", "Ge", "Ge", "Ge", "Ge", "Si", "Si", "Si", "Si", "Si", "Ge", "Ge", "Ge", "Ge", "Ge", "Si", "Si", "Si", "Si", "Si", "Ge", "Ge", "Ge", "Ge", "Ge", "Si", "Si", "Si", "Si", "Si", "Ge", "Ge", "Ge", "Ge", "Ge", "Si", "Si", "Si", "Si", "Si", "Ge", "Ge", "Ge", "Ge", "Ge", "Si", "Si", "Si", "Si", "Si", "Ge", "Ge", "Ge", "Ge", "Ge", "Sn", "Sn", "Sn", "Sn", "Sn", "Sn", "Sn", "Sn", "Sn", "V", "V", "V", "V", "V", "V", "Sn", "Sn", "Sn", "Sn", "Sn", "Sn", "Sn", "Sn", "Sn", "Sn", "Sn", "Sn", "V", "V", "V", "V", "V", "V", "Sn", "Sn", "Sn", "Sn", "Sn", "Sn", "Sn", "Sn", "Sn"], "cartesian_positions_angstrom": [[-0.028, 3.9, -15.793], [-5.227, 5.251, -15.724], [-6.598, 10.38, -15.714], [-0.67, 6.527, -14.925], [0.596, 1.273, -14.917], [-1.987, 1.941, -14.858], [-3.265, 7.189, -14.818], [-8.561, 8.439, -14.806], [-5.92, 7.813, -14.752], [-7.876, 5.851, -14.272], [-2.604, 4.577, -14.262], [2.544, 3.221, -14.263], [-5.435, 3.978, -12.727], [-10.321, 7.788, -12.709], [0.388, 5.326, -12.627], [-0.452, 2.509, -12.626], [-4.427, 7.3, -12.218], [-7.386, 8.285, -12.2], [-7.843, 5.851, -10.676], [-7.775, 10.394, -10.384], [-3.963, 5.289, -10.348], [0.026, 6.536, -10.279], [-0.03, 1.324, -10.272], [-5.79, 9.898, -9.099], [-5.969, 5.784, -9.095], [-9.784, 9.808, -9.066], [-1.969, 5.891, -9.047], [-1.964, 1.968, -8.96], [-5.883, 7.843, -7.76], [-9.72, 7.87, -7.622], [-2.039, 7.824, -7.608], [1.899, 3.906, -7.614], [-1.894, 3.944, -7.608], [0.011, 0.0, -6.276], [-3.983, 7.836, -6.248], [-7.783, 7.848, -6.25], [0.003, 3.921, -6.19], [-3.929, 3.923, -6.271], [0.0, 1.96, -4.852], [-7.841, 5.881, -4.852], [-7.841, 9.802, -4.852], [0.0, 5.881, -4.852], [-3.921, 5.881, -4.852], [-5.881, 9.802, -3.465], [-1.96, 5.881, -3.465], [-5.881, 5.881, -3.465], [1.96, 1.96, -3.465], [-1.96, 1.96, -3.465], [-9.802, 7.841, -2.079], [-5.881, 3.921, -2.079], [-5.881, 7.841, -2.079], [1.96, 3.921, -2.079], [-1.96, 3.921, -2.079], [-3.921, 7.841, -0.693], [0.0, 3.921, -0.693], [-3.921, 3.921, -0.693], [-7.841, 7.841, -0.693], [0.0, 0.0, -0.693], [-7.841, 5.881, 0.693], [0.0, 5.881, 0.693], [-3.921, 5.881, 0.693], [-7.841, 9.802, 0.693], [0.0, 1.96, 0.693], [-1.96, 5.881, 2.079], [1.96, 1.96, 2.079], [-1.96, 1.96, 2.079], [-5.881, 5.881, 2.079], [-5.881, 9.802, 2.079], [-5.881, 3.921, 3.465], [1.96, 3.921, 3.465], [-1.96, 3.921, 3.465], [-5.881, 7.841, 3.465], [-9.802, 7.841, 3.465], [0.0, 3.921, 4.852], [-7.841, 7.841, 4.852], [0.0, 0.0, 4.852], [-3.921, 3.921, 4.852], [-3.921, 7.841, 4.852], [0.048, 5.883, 6.223], [-7.851, 9.792, 6.248], [0.002, 1.955, 6.259], [-3.954, 5.884, 6.227], [-7.847, 5.883, 6.263], [-1.947, 5.909, 7.518], [-5.904, 9.82, 7.652], [-9.802, 9.732, 7.661], [-5.891, 5.87, 7.677], [-1.945, 1.981, 7.684], [-1.958, 4.061, 8.978], [1.983, 3.858, 9.0], [-1.943, 7.754, 9.006], [-5.9, 7.872, 9.034], [-9.832, 7.794, 9.152], [0.016, 3.983, 10.356], [-3.908, 7.816, 10.385], [-3.9, 4.008, 10.419], [-7.821, 7.759, 10.51], [3.833, 3.868, 10.552], [0.748, 5.957, 11.569], [-0.635, 2.055, 11.642], [-4.717, 5.889, 11.793], [-7.29, 5.772, 11.823], [-8.037, 9.676, 11.917], [-4.116, 7.836, 13.89], [-6.429, 9.872, 14.031], [-9.505, 8.763, 14.069], [-0.034, 2.917, 14.117], [-5.009, 4.318, 14.122], [0.745, 5.757, 14.209], [-7.316, 6.577, 15.733], [-2.127, 5.185, 15.801], [3.104, 3.884, 15.837], [-2.718, 7.864, 16.31], [-5.395, 8.549, 16.317], [-7.946, 9.166, 16.344], [-1.516, 2.544, 16.377], [-4.106, 3.237, 16.416], [1.123, 1.939, 16.448], [-4.722, 5.925, 17.196], [-9.92, 7.205, 17.26], [0.465, 4.522, 17.326], [-0.384, 1.517, 18.784], [-6.879, 8.078, 18.722], [-1.678, 6.758, 18.753], [-2.578, 3.678, 18.772], [-9.092, 10.214, 18.768], [-3.851, 8.929, 18.699], [0.491, 4.558, 20.327], [-9.953, 7.192, 20.288], [-4.723, 5.876, 20.272], [3.11, 3.916, 21.063], [-7.335, 6.532, 21.01], [-2.125, 5.215, 21.054], [-1.471, 2.604, 21.16], [-7.99, 9.148, 21.117], [-2.767, 7.838, 21.106], [-4.085, 3.258, 21.882], [1.156, 1.954, 21.883], [-5.374, 8.492, 21.837], [2.01, 4.99, 23.453], [-8.423, 7.62, 23.392], [-3.224, 6.289, 23.404], [-7.539, 10.687, 23.408], [-6.254, 5.438, 23.39], [-1.025, 4.142, 23.456]]}, "structure_relaxed_in_r2scan": {"lattice_angstrom": [[3.921, 3.921, 0.0], [-11.762, 7.841, 0.0], [6.404, -3.255, 40.679]], "species": ["Sn", "Sn", "Sn", "V", "V", "V", "V", "V", "V", "Sn", "Sn", "Sn", "Sn", "Sn", "Sn", "Sn", "Sn", "Sn", "Ge", "Ge", "Ge", "Ge", "Ge", "Si", "Si", "Si", "Si", "Si", "Ge", "Ge", "Ge", "Ge", "Ge", "Si", "Si", "Si", "Si", "Si", "Ge", "Ge", "Ge", "Ge", "Ge", "Si", "Si", "Si", "Si", "Si", "Ge", "Ge", "Ge", "Ge", "Ge", "Si", "Si", "Si", "Si", "Si", "Ge", "Ge", "Ge", "Ge", "Ge", "Si", "Si", "Si", "Si", "Si", "Ge", "Ge", "Ge", "Ge", "Ge", "Si", "Si", "Si", "Si", "Si", "Ge", "Ge", "Ge", "Ge", "Ge", "Si", "Si", "Si", "Si", "Si", "Ge", "Ge", "Ge", "Ge", "Ge", "Si", "Si", "Si", "Si", "Si", "Ge", "Ge", "Ge", "Ge", "Ge", "Sn", "Sn", "Sn", "Sn", "Sn", "Sn", "Sn", "Sn", "Sn", "V", "V", "V", "V", "V", "V", "Sn", "Sn", "Sn", "Sn", "Sn", "Sn", "Sn", "Sn", "Sn", "Sn", "Sn", "Sn", "V", "V", "V", "V", "V", "V", "Sn", "Sn", "Sn", "Sn", "Sn", "Sn", "Sn", "Sn", "Sn"], "cartesian_positions_angstrom": [[-0.022, 3.91, -15.793], [-5.23, 5.249, -15.716], [-6.585, 10.405, -15.72], [-0.663, 6.52, -14.969], [0.618, 1.298, -14.969], [-1.982, 1.949, -14.88], [-3.271, 7.178, -14.856], [-8.536, 8.476, -14.854], [-5.909, 7.825, -14.78], [-7.872, 5.864, -14.268], [-2.598, 4.57, -14.228], [2.551, 3.248, -14.23], [-5.458, 4.028, -12.762], [-10.28, 7.716, -12.762], [0.395, 5.329, -12.616], [-0.431, 2.496, -12.618], [-4.417, 7.3, -12.199], [-7.389, 8.312, -12.182], [-7.844, 5.857, -10.633], [-7.83, 10.379, -10.31], [-3.922, 5.304, -10.295], [0.045, 6.571, -10.259], [-0.053, 1.273, -10.256], [-5.813, 9.883, -9.072], [-5.95, 5.792, -9.07], [-9.821, 9.778, -9.025], [-1.94, 5.908, -9.012], [-1.964, 1.961, -8.945], [-5.884, 7.839, -7.738], [-9.73, 7.847, -7.595], [-2.032, 7.837, -7.586], [1.883, 3.895, -7.606], [-1.885, 3.944, -7.604], [-0.001, -0.004, -6.269], [-3.977, 7.837, -6.238], [-7.789, 7.845, -6.239], [-0.0, 3.92, -6.174], [-3.92, 3.925, -6.266], [0.0, 1.96, -4.852], [-7.841, 5.881, -4.852], [-7.841, 9.802, -4.852], [0.0, 5.881, -4.852], [-3.921, 5.881, -4.852], [-5.881, 9.802, -3.465], [-1.96, 5.881, -3.465], [-5.881, 5.881, -3.465], [1.96, 1.96, -3.465], [-1.96, 1.96, -3.465], [-9.802, 7.841, -2.079], [-5.881, 3.921, -2.079], [-5.881, 7.841, -2.079], [1.96, 3.921, -2.079], [-1.96, 3.921, -2.079], [-3.921, 7.841, -0.693], [0.0, 3.921, -0.693], [-3.921, 3.921, -0.693], [-7.841, 7.841, -0.693], [0.0, 0.0, -0.693], [-7.841, 5.881, 0.693], [0.0, 5.881, 0.693], [-3.921, 5.881, 0.693], [-7.841, 9.802, 0.693], [0.0, 1.96, 0.693], [-1.96, 5.881, 2.079], [1.96, 1.96, 2.079], [-1.96, 1.96, 2.079], [-5.881, 5.881, 2.079], [-5.881, 9.802, 2.079], [-5.881, 3.921, 3.465], [1.96, 3.921, 3.465], [-1.96, 3.921, 3.465], [-5.881, 7.841, 3.465], [-9.802, 7.841, 3.465], [0.0, 3.921, 4.852], [-7.841, 7.841, 4.852], [0.0, 0.0, 4.852], [-3.921, 3.921, 4.852], [-3.921, 7.841, 4.852], [0.05, 5.884, 6.219], [-7.857, 9.793, 6.237], [-0.0, 1.958, 6.255], [-3.952, 5.885, 6.223], [-7.846, 5.882, 6.254], [-1.942, 5.907, 7.506], [-5.911, 9.82, 7.624], [-9.802, 9.742, 7.649], [-5.89, 5.871, 7.659], [-1.944, 1.985, 7.672], [-1.957, 4.059, 8.968], [1.982, 3.873, 8.99], [-1.944, 7.76, 8.982], [-5.906, 7.872, 9.001], [-9.83, 7.792, 9.121], [0.019, 3.993, 10.337], [-3.918, 7.828, 10.344], [-3.904, 4.015, 10.392], [-7.824, 7.754, 10.47], [3.844, 3.876, 10.524], [0.747, 5.974, 11.544], [-0.631, 2.06, 11.615], [-4.7, 5.912, 11.744], [-7.269, 5.768, 11.768], [-8.011, 9.669, 11.879], [-4.126, 7.832, 13.855], [-6.424, 9.886, 14.011], [-9.51, 8.759, 14.019], [-0.018, 2.94, 14.096], [-5.048, 4.208, 14.08], [0.788, 5.734, 14.177], [-7.296, 6.595, 15.649], [-2.118, 5.175, 15.731], [3.122, 3.892, 15.786], [-2.747, 7.865, 16.338], [-5.343, 8.546, 16.32], [-7.97, 9.18, 16.331], [-1.501, 2.532, 16.385], [-4.09, 3.227, 16.444], [1.152, 1.939, 16.445], [-4.718, 5.912, 17.154], [-9.908, 7.204, 17.218], [0.46, 4.511, 17.301], [-0.381, 1.508, 18.777], [-6.88, 8.08, 18.7], [-1.683, 6.762, 18.754], [-2.555, 3.676, 18.766], [-9.089, 10.214, 18.761], [-3.85, 8.935, 18.695], [0.496, 4.56, 20.324], [-9.954, 7.198, 20.268], [-4.722, 5.875, 20.246], [3.116, 3.916, 21.052], [-7.333, 6.531, 20.984], [-2.12, 5.214, 21.042], [-1.467, 2.611, 21.199], [-7.993, 9.147, 21.128], [-2.763, 7.846, 21.122], [-4.086, 3.265, 21.903], [1.158, 1.958, 21.905], [-5.376, 8.49, 21.837], [2.017, 4.987, 23.476], [-8.416, 7.617, 23.402], [-3.217, 6.3, 23.401], [-7.544, 10.683, 23.41], [-6.26, 5.452, 23.398], [-1.023, 4.152, 23.475]]}}, {"contact_face": "(011)", "contact_strains_percent": [6.2, 0.7], "area_angstrom2": 61.5, "formula": "Ge40Si36Sn24V10", "electron_barrier_eV": 0.81, "hole_barrier_eV": 0.22, "interface_energy_J_per_m2": 0.83, "k_mesh": [6, 2, 1], "largest_force_eV_per_angstrom": 0.08, "relaxation_settled": true, "thickest_mixed_layer_angstrom": 0.0, "contact_atoms": 34, "contact_atoms_over_3.6_angstrom_from_the_semiconductors": 22, "structure_from_the_learned_potential": {"lattice_angstrom": [[3.921, 3.921, 0.0], [-7.841, 7.841, 0.0], [2.226, -2.267, 39.144]], "species": ["Sn", "Sn", "V", "V", "Sn", "Sn", "Sn", "V", "Sn", "Sn", "Sn", "Ge", "Ge", "Ge", "Ge", "Si", "Si", "Si", "Si", "Ge", "Ge", "Ge", "Ge", "Si", "Si", "Si", "Si", "Ge", "Ge", "Ge", "Ge", "Si", "Si", "Si", "Si", "Ge", "Ge", "Ge", "Ge", "Si", "Si", "Si", "Si", "Ge", "Ge", "Ge", "Ge", "Si", "Si", "Si", "Si", "Ge", "Ge", "Ge", "Ge", "Si", "Si", "Si", "Si", "Ge", "Ge", "Ge", "Ge", "Si", "Si", "Si", "Si", "Ge", "Ge", "Ge", "Ge", "Si", "Si", "Si", "Si", "Ge", "Ge", "Ge", "Ge", "Si", "Si", "Si", "Si", "Ge", "Ge", "Ge", "Ge", "Sn", "Sn", "Sn", "V", "Sn", "Sn", "Sn", "V", "V", "Sn", "Sn", "Sn", "Sn", "V", "V", "Sn", "Sn", "Sn", "Sn", "V", "V", "Sn", "Sn"], "cartesian_positions_angstrom": [[-1.79, 3.404, -17.353], [-4.602, 7.793, -17.499], [-3.29, 10.337, -17.168], [-0.173, 5.648, -17.144], [1.692, 3.274, -17.008], [-1.105, 8.268, -16.708], [0.338, 0.892, -15.693], [-5.677, 6.496, -15.174], [-2.485, 5.956, -15.062], [1.463, 5.674, -14.833], [-4.468, 9.396, -14.802], [-1.969, 8.241, -13.386], [-2.015, 3.933, -13.294], [2.032, 3.576, -13.211], [-5.848, 7.507, -12.988], [-0.016, 3.844, -11.917], [-0.04, 7.889, -11.9], [-3.812, 7.91, -11.773], [3.892, 3.944, -11.729], [-0.016, 5.874, -10.535], [-3.873, 5.893, -10.434], [-0.033, 1.989, -10.382], [-3.919, 9.825, -10.34], [1.903, 5.886, -9.052], [-1.924, 5.865, -9.051], [-5.84, 5.902, -9.02], [1.94, 1.972, -8.996], [-1.939, 7.836, -7.654], [-1.968, 3.917, -7.643], [1.944, 3.939, -7.629], [-5.877, 7.848, -7.615], [3.914, 3.923, -6.242], [-0.012, 3.919, -6.241], [-3.92, 3.922, -6.242], [-3.903, 7.844, -6.248], [0.0, 1.96, -4.852], [0.0, 5.881, -4.852], [-3.921, 5.881, -4.852], [-3.921, 9.802, -4.852], [-1.96, 9.802, -3.465], [1.96, 1.96, -3.465], [-1.96, 1.96, -3.465], [-1.96, 5.881, -3.465], [-5.881, 7.841, -2.079], [1.96, 3.921, -2.079], [-1.96, 3.921, -2.079], [-1.96, 7.841, -2.079], [-3.921, 3.921, -0.693], [-3.921, 7.841, -0.693], [3.921, 3.921, -0.693], [0.0, 3.921, -0.693], [-3.921, 5.881, 0.693], [-3.921, 9.802, 0.693], [0.0, 1.96, 0.693], [0.0, 5.881, 0.693], [-1.96, 1.96, 2.079], [-1.96, 5.881, 2.079], [-5.881, 5.881, 2.079], [1.96, 1.96, 2.079], [-1.96, 3.921, 3.465], [-1.96, 7.841, 3.465], [-5.881, 7.841, 3.465], [1.96, 3.921, 3.465], [3.921, 3.921, 4.852], [0.0, 3.921, 4.852], [0.0, 7.841, 4.852], [-3.921, 7.841, 4.852], [0.016, 1.95, 6.241], [0.001, 5.88, 6.232], [-3.929, 5.891, 6.255], [-3.927, 9.797, 6.248], [1.969, 5.856, 7.608], [-1.951, 5.916, 7.629], [-5.902, 5.913, 7.653], [-5.878, 9.742, 7.66], [-1.944, 3.916, 8.953], [1.983, 3.881, 8.993], [-1.959, 7.886, 9.039], [-5.896, 7.818, 9.14], [0.016, 3.884, 10.339], [-3.864, 4.022, 10.379], [-3.883, 7.796, 10.506], [3.838, 3.894, 10.524], [-0.357, 5.907, 11.589], [-0.353, 2.02, 11.818], [-3.918, 9.736, 11.905], [-3.533, 5.865, 11.993], [-2.384, 3.355, 13.405], [-6.1, 9.289, 13.444], [-1.893, 9.262, 13.669], [-1.361, 6.069, 13.78], [0.874, 4.24, 14.301], [-3.513, 6.728, 15.312], [-0.661, 1.665, 15.61], [-6.143, 7.653, 15.753], [-1.446, 4.54, 15.766], [-0.067, 7.14, 16.107], [-4.483, 9.975, 15.984], [0.728, 4.448, 17.574], [-1.982, 9.127, 17.396], [-4.613, 7.784, 17.745], [-1.655, 2.888, 17.922], [-2.444, 5.668, 18.142], [0.526, 0.776, 18.257], [0.075, 7.063, 19.602], [-4.814, 10.038, 19.497], [-2.712, 7.858, 19.822], [2.188, 4.906, 20.001], [-0.391, 3.62, 20.346], [-5.061, 6.312, 20.165]]}, "structure_relaxed_in_r2scan": {"lattice_angstrom": [[3.921, 3.921, 0.0], [-7.841, 7.841, 0.0], [2.265, -2.276, 39.04]], "species": ["Sn", "Sn", "V", "V", "Sn", "Sn", "Sn", "V", "Sn", "Sn", "Sn", "Ge", "Ge", "Ge", "Ge", "Si", "Si", "Si", "Si", "Ge", "Ge", "Ge", "Ge", "Si", "Si", "Si", "Si", "Ge", "Ge", "Ge", "Ge", "Si", "Si", "Si", "Si", "Ge", "Ge", "Ge", "Ge", "Si", "Si", "Si", "Si", "Ge", "Ge", "Ge", "Ge", "Si", "Si", "Si", "Si", "Ge", "Ge", "Ge", "Ge", "Si", "Si", "Si", "Si", "Ge", "Ge", "Ge", "Ge", "Si", "Si", "Si", "Si", "Ge", "Ge", "Ge", "Ge", "Si", "Si", "Si", "Si", "Ge", "Ge", "Ge", "Ge", "Si", "Si", "Si", "Si", "Ge", "Ge", "Ge", "Ge", "Sn", "Sn", "Sn", "V", "Sn", "Sn", "Sn", "V", "V", "Sn", "Sn", "Sn", "Sn", "V", "V", "Sn", "Sn", "Sn", "Sn", "V", "V", "Sn", "Sn"], "cartesian_positions_angstrom": [[-1.92, 3.481, -17.296], [-4.632, 7.77, -17.432], [-3.361, 10.328, -17.131], [-0.225, 5.606, -17.145], [1.642, 3.266, -16.988], [-1.2, 8.189, -16.644], [0.289, 0.885, -15.667], [-5.698, 6.457, -15.136], [-2.592, 5.956, -14.958], [1.399, 5.669, -14.814], [-4.62, 9.459, -14.762], [-1.983, 8.261, -13.356], [-2.001, 3.902, -13.258], [2.021, 3.62, -13.152], [-5.833, 7.504, -12.945], [-0.021, 3.831, -11.854], [-0.038, 7.879, -11.87], [-3.8, 7.889, -11.734], [3.901, 3.937, -11.698], [-0.011, 5.871, -10.502], [-3.868, 5.872, -10.399], [-0.025, 1.976, -10.343], [-3.916, 9.809, -10.319], [1.911, 5.879, -9.024], [-1.918, 5.855, -9.023], [-5.839, 5.895, -9.001], [1.945, 1.966, -8.97], [-1.936, 7.832, -7.641], [-1.963, 3.911, -7.625], [1.946, 3.934, -7.612], [-5.87, 7.84, -7.602], [3.918, 3.923, -6.235], [-0.008, 3.916, -6.231], [-3.916, 3.921, -6.235], [-3.9, 7.843, -6.24], [0.0, 1.96, -4.852], [0.0, 5.881, -4.852], [-3.921, 5.881, -4.852], [-3.921, 9.802, -4.852], [-1.96, 9.802, -3.465], [1.96, 1.96, -3.465], [-1.96, 1.96, -3.465], [-1.96, 5.881, -3.465], [-5.881, 7.841, -2.079], [1.96, 3.921, -2.079], [-1.96, 3.921, -2.079], [-1.96, 7.841, -2.079], [-3.921, 3.921, -0.693], [-3.921, 7.841, -0.693], [3.921, 3.921, -0.693], [0.0, 3.921, -0.693], [-3.921, 5.881, 0.693], [-3.921, 9.802, 0.693], [0.0, 1.96, 0.693], [0.0, 5.881, 0.693], [-1.96, 1.96, 2.079], [-1.96, 5.881, 2.079], [-5.881, 5.881, 2.079], [1.96, 1.96, 2.079], [-1.96, 3.921, 3.465], [-1.96, 7.841, 3.465], [-5.881, 7.841, 3.465], [1.96, 3.921, 3.465], [3.921, 3.921, 4.852], [0.0, 3.921, 4.852], [0.0, 7.841, 4.852], [-3.921, 7.841, 4.852], [0.013, 1.951, 6.232], [-0.002, 5.885, 6.226], [-3.931, 5.892, 6.25], [-3.932, 9.799, 6.239], [1.968, 5.867, 7.592], [-1.951, 5.922, 7.617], [-5.907, 5.921, 7.635], [-5.882, 9.754, 7.642], [-1.953, 3.928, 8.939], [1.975, 3.896, 8.963], [-1.971, 7.894, 9.014], [-5.891, 7.828, 9.116], [0.016, 3.905, 10.319], [-3.875, 4.045, 10.35], [-3.884, 7.805, 10.485], [3.832, 3.9, 10.472], [-0.339, 5.936, 11.564], [-0.3, 2.022, 11.77], [-3.94, 9.761, 11.875], [-3.502, 5.862, 11.972], [-2.304, 3.218, 13.379], [-6.094, 9.24, 13.433], [-1.886, 9.166, 13.575], [-1.392, 6.063, 13.753], [0.879, 4.208, 14.289], [-3.58, 6.638, 15.264], [-0.659, 1.64, 15.607], [-6.163, 7.615, 15.764], [-1.442, 4.475, 15.75], [-0.079, 7.126, 16.049], [-4.365, 9.839, 15.916], [0.754, 4.452, 17.472], [-1.913, 9.113, 17.403], [-4.589, 7.787, 17.818], [-1.671, 2.91, 17.88], [-2.473, 5.649, 18.114], [0.558, 0.728, 18.231], [0.076, 7.02, 19.547], [-4.844, 10.051, 19.431], [-2.665, 7.822, 19.778], [2.213, 4.902, 19.844], [-0.38, 3.657, 20.258], [-5.044, 6.328, 20.19]]}}], "notes_on_the_results": {"notes": ["the search could add or remove atoms at the chemical potentials given, as if from a reservoir, and the interface energy includes what that gained; had the two crystals been their only source, with pure elements left over, the same cells would give 0.89 J/m², or less if those elements reacted in turn"]}, "run_times": ["structure search with the learned potential PET-MAD, 3 runs (110 to 168 atoms): 674 to 1,111 s each on 16 vCPUs (AMD EPYC, Intel Xeon).", "r²SCAN relaxation in our DFT code, 3 runs (110 to 168 atoms): 192 to 1,121 s each on 16 vCPUs (AMD EPYC).", "r²SCAN single point in our DFT code (168 atoms): 296 s on 60 vCPUs (AMD EPYC).", "r²SCAN single point in our DFT code, 2 runs (110 to 145 atoms): 131 to 153 s each on 16 vCPUs (AMD EPYC)."]}